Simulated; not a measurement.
{"formula": "ZrCl2", "space_group": "R3m", "property": "relaxed structure and ground state", "method": {"name": "LAK", "program": "VASP 6.6.1", "in_general": "The crystal is relaxed with density functional theory in VASP, a plane-wave PAW code, using LAK, a meta-GGA functional, with spin. DFT starts from a learned potential's guess (PET-MAD or PET-OMat) where that lies near the starting structure, and from the starting structure too where the guess goes far. A few collinear magnetic orders are tried wherever a moment survives, and the relaxation keeps the starting symmetry unless such an order lowers it. All this is at 0 K, for perfectly ordered crystals, without zero-point energy, spin–orbit coupling, a Hubbard U or long-range dispersion forces. VASP gives the energies, forces and stresses, and our own optimiser moves the atoms and the cell, with the stress corrected for the finite cutoff."}, "values": {"volume_Å3_per_atom": 22.49, "density_g_per_cm3": 3.99, "formation_energy_eV_per_atom": -2.002, "band_gap_eV": 1.14, "least_direct_gap_eV": 1.59, "magnetic_order": "none"}, "structure": {"cell": {"a": 3.445, "c": 19.692}, "sites": [["Zr", "3a", 0, 0, 0], ["Cl", "3a", 0, 0, 0.2454], ["Cl", "3a", 0, 0, 0.4213]], "relaxed_in": "LAK", "starting_structure": "a measured one from the Crystallography Open Database", "before_relaxation": {"space_group": "R3m", "cell": {"a": 3.382, "c": 19.38}, "sites": [["Zr", "3a", 0, 0, 0], ["Cl", "3a", 0, 0, 0.246], ["Cl", "3a", 0, 0, 0.421]]}}, "measured": ["Measured at an unlisted temperature: a = 3.382 Å and c = 19.380 Å (Vestnik Moskovskogo Universiteta, Khimiya 14, 67, 1973; COD 1530902). The relaxed volume is 5.4% larger. In the measured cell, the relaxed fractional coordinates put every atom within 0.01 Å of its measured place."], "notes_on_the_results": {"notes": ["Relaxed ZrCl₂: space group R3m, 3 atoms in the primitive cell, 22.49 Å³ per atom, 3.99 g/cm³", "Neighbours: Zr has 6 Cl at 2.64 Å and 6 Zr at 3.45 Å [ZrCl₆ trigonal prism]. Cl1 has 3 Zr at 2.64 Å. Cl2 has 3 Zr at 2.64 Å.", "The strongest bonds, judged by their lengths, form layers, and the shortest contact between those is Cl–Cl at 3.68 Å.", "Formation energy: −2.002 eV per atom, from hcp Zr (space group P6_3/mmc) and Cl₂ molecules.", "Magnetism: no moments. No lower state came from starting with parallel or opposed spins.", "Band gap (LAK): 1.14 eV, indirect, from a point near k = (0.34, 0.34, 0.14) to a point near k = (0.11, 0.13, 0.06). The least direct gap is 1.59 eV, at the zone-boundary point k = (0, 0, 1.5). Here k is in the reciprocal axes of the conventional cell."]}, "run_times": {"this_calculation": ["VASP, LAK single point, 3 runs (light settings): from 17 s (3 atoms, 64 k-points) to 58 s (6 atoms, 32 k-points, spin-polarised) on 4 vCPUs (Intel Xeon), summing to 1.7 min.", "The learned potential PET-OMat, finite-difference Hessian to precondition DFT's relaxation, 2 runs (3 atoms): 11 s each on 4 vCPUs (AMD EPYC).", "VASP, LAK relaxation, 2 runs (3 atoms): 89 s (338 k-points, 3 steps) and 98 s (81 k-points, 6 steps) on 4 vCPUs (Intel Xeon).", "VASP, LAK single point with band energies (3 atoms, 196 k-points, bands at 135 k-points): 2.4 min on 4 vCPUs (AMD EPYC).", "Together these used 30 vCPU-minutes."]}}